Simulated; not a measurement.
{"formula": "HgSe", "space_group": "F-43m", "property": "sound speeds, the Debye temperature, and rough estimates of the thermal conductivity", "method": {"name": "Christoffel's equation for sound, starting from the crystal as relaxed in BEEF-vdW", "program": "VASP 6.6.1", "run_in": "BEEF-vdW", "by_quantity": ["Debye temperature, longitudinal speed of sound, transverse speed of sound: BEEF-vdW, from the elastic constants"], "in_general": "The elastic constants, from strained cells in the ground state's own method, give the speeds and the Debye temperature. Cahill's model gives the conductivity of a glass, and Slack's formula a rough one for the crystal, with no scattering calculated and the anharmonicity guessed from Poisson's ratio. In our test on 51 measured crystals, with r²SCAN's elastic constants, Slack's was typically off by a factor of 2.6, either way. The ground state's own program gives the stresses. Our own scripts fit the elastic constants to them, and apply the published formulas."}, "structure": {"cell": {"a": 6.34}, "sites": [["Hg", "4a", 0, 0, 0], ["Se", "4c", 0.25, 0.25, 0.25]], "relaxed_in": "BEEF-vdW", "starting_structure": "a measured one from the Crystallography Open Database"}, "values": {"longitudinal_sound_speed_of_a_polycrystal_in_km/s": 2.67, "shear_sound_speed_of_a_polycrystal_in_km/s": 1.26, "Debye_mean_of_the_sound_speeds_in_km/s": 1.39, "highest_sound_speed_in_any_direction_in_km/s": 2.88, "lowest_sound_speed_in_any_direction_in_km/s": 0.9, "acoustic_impedance_of_a_polycrystal_in_MRayl": 19.4, "Debye_temperature_from_the_elastic_constants_in_K": 130, "least_lattice_thermal_conductivity_at_300_K_by_Cahill's_model_in_W/(m_K)": 0.28, "lattice_thermal_conductivity_at_300_K_by_Slack's_formula_in_W/(m_K)": null}, "notes_on_the_results": {"notes": ["Sound, from the elastic constants by VASP's BEEF-vdW: in a polycrystal 2.67 km/s lengthwise and 1.26 in shear, from a bulk modulus of 36.6 GPa, a shear modulus of 11.5 GPa and a density of 7.29 g/cm³. Its acoustic impedance is 19.4 MRayl.", "The three waves' speeds in km/s are 2.47, 1.57 and 1.57 along a. Over all directions they range from 0.90 to 2.88.", "Debye temperature: 130 K, from a mean speed of 1.39 km/s, which is over the single crystal's directions and weights the slowest waves most.", "Cahill's model gives 0.28 W/(m K) at 300 K for the conductivity that its lattice would have as a glass, which is roughly the least that it could have.", "In BEEF-vdW it is a metal, whose electrons carry and scatter heat, so Slack's estimate is left out."]}, "run_times": {"this_calculation": ["The learned potential PET-OMat, finite-difference Hessian to precondition DFT's relaxation, 2 runs (2 atoms): 8 s each on 4 vCPUs (AMD EPYC).", "VASP, BEEF-vdW relaxation in a fixed cell for the elastic constants, 2 runs (2 atoms, 18×18×18 k-mesh): 4.4 min (2 steps) and 4.4 min (3 steps) on 16 vCPUs (AMD EPYC).", "Together these used 2.4 vCPU-hours."]}}